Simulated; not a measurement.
{"film": "amorphous In–Ga–Zn oxide (In:Ga:Zn = 1:3:2)", "defect": "a doubly ionised oxygen vacancy", "series": "Oxygen vacancies in whole cells of amorphous In–Ga–Zn oxides, from film to film", "method": "Plane-wave PAW DFT in our DFT code, at the one k-point (¼, ¼, ¼) and at the film's own fixed lattice. r²SCAN found the structures, with the middle of a smooth cutoff at 330 eV in the searches and then at 540 eV. HSE06, DD-PBE0 and HISS are single points at those structures, at 510 eV. DD-PBE0 has 1/ε∞ = 0.294 of exact exchange, by the film's calculated ε∞, and HISS is a double range-separated hybrid. An even number of electrons was relaxed without spin, and then tested for a lower magnetic state in r²SCAN, but not in the hybrids. \"HSE06, relaxed\" has each structure converged again in HSE06. The search alone was at the k-point (½, ½, ½). A site is named by the metals about its O in the perfect film. A vacancy's site is the O's place that is left over when all O are matched to those by the least movement. The vacancy was relaxed at every O, and again with each near O halfway into it. Further starts came from a learned potential, which relaxed nine hard shakes at every O, and annealed the 16 lowest sites for 16 ps at up to 900 K. The neutral vacancy was relaxed at every O and about the lowest ionised forms, with metals drawn together, but had no anneal of its own, which may raise the level. A neutral form counts only if it keeps its electrons, though one that gives them to the conduction band may lie lower. A minimum or a hop wasn't kept if its atoms that move over 0.5 Å (16 or more, for a neutral form) form a chain across the cell, and so join their own images. A glass can relax for good when it's disturbed. So at low or limiting minima the defect was undone and the film relaxed, and any gain of over 0.05 eV was added back there, and at each minimum that is nearer to that film than to the first. That test can miss a gain, so a low site may still owe some of its depth to one. It can also find a gain that a form hadn't taken, which puts that form too high. A vacancy's O was put back in its own place and in other holes, 24 of them for the lowest sites. A minimum's chain across the cell was counted from the first film. But once the search had ended, up to two refused minima of charge +2 were tested further, if they lay over 0.05 eV under the lowest and had no chain as counted from a film that had relaxed for good. Each was kept if it stayed that low after more tests for a gain, and also after allowing for its change against plain vacancies in a cell four times as large. A gain that those tests found was also added back at any kept minimum that is nearer to its film than to every earlier one. The table's energies are r²SCAN single points at 540 eV on the search's structures. An O's lowest minimum may also be one that the search for hops came upon, and the low sites were searched hardest. The cell's lowest were relaxed again at 540 eV. A linear fit of ours, of the hybrids' energies to interatomic distances, then picked any further minima of charge +2 that a hybrid might put under the lowest, and up to three of those were converged too. One was passed over if it lay in another relaxed film, or if its own or a neighbour's undoing showed a gain in r²SCAN, or by that fit one of over half its depth in a hybrid. No value is the fit's. A formation energy has the Fermi level at the same method's conduction edge, with the atoms at rest, counts O from ½O₂ and H from ½H₂, and has Kumagai and Oba's correction for a charge's images, as the mean over the cell's converged structures at that charge. The level is the Fermi level at which the lowest forms that were found at the two charges tie, wherever they lie in the cell. It's counted from that edge, so one in the gap is negative. Lengths, charges and harmonic wavenumbers are r²SCAN's. In, Ga and Zn count as bonded to O within 2.65, 2.35 and 2.5 Å, and to H within 2.45, 2.2 and 2.25. A bond to O is broken or made if it passes that by 0.15 Å on both sides.", "film's_making": "The film is modelled by 8 cubic, periodic and stoichiometric cells of 168 atoms, with no surface and no hydrogen of their own. A learned potential cooled each from a melt, at 10 K/ps from 1,900 to 700 K, at no pressure. r²SCAN relaxed the cells to zero pressure, though a cube keeps a shear stress of about 1 GPa, and aged them: it put a vacancy (neutral, and +2) or a proton at each O, or a hydride beside each metal atom, relaxed, undid that and relaxed again, and kept any form that was over 0.04 eV lower with no O–O or metal–metal bond. A wider search can still find lower ones. A sputtered or ALD film isn't made so, and its structure may differ.", "known_errors": "In six cells of different compositions, r²SCAN's search for the ionised vacancy went on with more starts at every O, about 65% more hops and a longer anneal at 1,000 K, which lowered the lowest site in two, by 0.05 and 0.15 eV (2 and 10% of the long-range barrier). None of those cells was of lowered density. A minimum that is nearer to several relaxed films than to the first takes the greatest of their gains, which may be too much. At the search's own sites every method takes r²SCAN's gain, which the lowest has in about a third of the cells. Some of a site's depth in a hybrid may be a gain of the film's that r²SCAN lacks. The remaining tests were of defects at single sites in such films. Forms in five compositions were relaxed again in cells eight times as large, in r²SCAN at the lower cutoff and with no new search. Some bare vacancies then gave their electrons to the band, and fell by 0.4 to 1.5 eV (30% of r²SCAN's gap or more), so the small cell can hold forms that a film wouldn't. They were all three neutral ones whose filled level lay within 0.3 eV of the conduction edge, three of 13 from there to 0.7, and seven of nine at +1 within 0.6, but none of 13 deeper forms. With electrons kept at the defect, 39 levels moved by 0.05 eV (root mean square; 4% of that gap), and 81 formation energies by 0.06, but 20 others, in which more than five atoms move over 0.5 Å, by 0.18 (15%). At the same structures, 16 r²SCAN levels differed in VASP by 0.04 eV, and 40 formation energies by 0.07 (root mean squares; 3 and 5% of the gap). From each method's conduction edge, 29 levels lay on average 0.57 eV higher in r²SCAN than in the RPA with G₀W₀'s edge, and 0.40 higher in HSE06 (19 and 14% of G₀W₀'s gap). DD-PBE0's and HISS's differed from the RPA's by 2 and 5% of it (root mean squares), though their gaps are 17% wider.", "lab_check": "We found no measured thermodynamic level or formation energy of this defect in an amorphous film, so those and their trends with composition are unchecked. In crystalline ZnO, each method makes the vacancy deep, with no stable +1 charge, as is observed. Its filled level's depth there was 32% (1.0 eV) less than its absorption peak's energy in HSE06, which misses our bar of 0.8 eV, and 9 to 11% less in DD-PBE0 and HISS. With no bar set, 53 neutral vacancies' filled levels in amorphous InGaZnO₄ were compared with the mean optical depths of states in two sorts of transistor, which were put down to vacancies only by comparison with DFT. On average HSE06's were 17 and 31% too shallow, DD-PBE0's 36 and 13% too deep, and HISS's within 15%. HSE06's gap of amorphous InGaZnO₄ is 21% under measured ones, and DD-PBE0's and HISS's are 8 to 9% over.", "cell": {"name": "cell 3", "atoms": "In12 Ga36 Zn24 O96", "side_Å": 12.78, "film's_density_g/cm³": 5.48, "defects_per_cm³": "5e+20"}, "table_in_r²SCAN": {"columns": "the O that was taken out and its metals; after a plain relaxation, the O whose place is vacant, the furthest move of an atom in Å and the energy; and the energy of the lowest minimum that was found with the first O's place vacant. Energies are in eV, over the table's lowest.", "rows": ["72 In3Ga 157 1.7 1.24 none", "74 InGaZn2 74 1.6 1.33 1.32", "75 In2GaZn 75 1.2 1.42 0.90", "76 InGa2Zn 76 0.9 1.52 1.52", "77 GaZn2 77 0.8 1.97 1.97", "78 Ga2Zn 78 0.9 2.05 2.05", "79 Ga3 79 0.7 2.01 2.01", "80 InGa2 80 0.5 0.95 0.50", "81 InGa2 81 0.9 1.59 1.59", "82 InGaZn 82 1.2 1.97 1.97", "83 InGaZn 93 1.7 0.32 2.21", "84 In3Zn 84 0.7 1.30 1.30", "85 InGaZn 85 0.6 2.10 2.10", "86 InGaZn3 86 0.8 1.36 0.53", "87 InGaZn 87 0.8 1.00 1.00", "88 Ga3Zn 88 0.9 1.91 1.41", "89 Ga3 89 0.6 0.16 0.16", "90 Ga2Zn2 90 0.9 1.00 1.00", "91 InGa2Zn 91 0.7 0.91 0.57", "92 InGa2 92 0.6 2.50 2.50", "93 In2GaZn 93 1.0 0.74 0.25", "94 InGa2Zn 94 1.1 1.82 1.82", "95 In2GaZn 108 1.6 0.58 0.44", "96 Ga3 89 2.2 0.16 1.65", "97 InGaZn2 129 2.4 2.02 none", "98 Ga2Zn 98 1.6 1.76 1.76", "99 InGa2Zn 99 0.8 1.98 1.68", "100 Ga3Zn 100 0.5 1.64 1.21", "101 Ga2Zn 101 1.0 1.82 1.82", "102 InGa2 102 1.3 0.81 0.36", "103 GaZn2 103 1.0 2.28 1.90", "104 Ga2Zn 86 1.7 0.85 none", "105 Ga2Zn2 105 1.0 0.35 0.00", "106 GaZn2 106 1.5 1.95 1.68", "107 InGa2 107 1.0 2.76 2.76", "108 InGa3 108 0.7 1.17 0.58", "109 Ga2Zn 109 1.3 1.52 1.50", "110 In2Ga 133 2.0 1.53 1.46", "111 Ga3Zn 111 0.9 1.77 1.74", "112 InGaZn2 112 0.7 1.95 1.95", "113 In2Ga 113 0.8 1.17 0.25", "114 InGa2Zn 114 0.8 2.37 2.06", "115 In2Ga 115 0.8 1.49 1.49", "116 Ga2Zn 116 1.6 1.32 1.32", "117 Ga3 89 1.6 0.30 0.91", "118 GaZn2 118 0.8 1.86 0.47", "119 InGaZn 119 0.9 1.80 1.80", "120 GaZn2 120 1.0 1.68 1.68", "121 Ga2Zn 135 1.9 1.74 none", "122 InZn3 122 0.8 0.86 0.86", "123 Ga2Zn 105 2.0 0.00 none", "124 Ga2Zn2 124 0.6 1.36 0.88", "125 InGa2 89 2.1 0.16 0.12", "126 InZn3 126 1.2 1.03 0.74", "127 Ga2Zn 127 0.9 1.64 1.64", "128 GaZn2 128 0.7 3.10 3.10", "129 InGa2 129 0.7 1.62 1.62", "130 InGaZn 130 0.7 1.31 0.19", "131 InGa2Zn 131 0.8 1.89 0.99", "132 GaZn2 132 0.8 2.06 1.77", "133 InGa2Zn 133 0.8 1.53 1.53", "134 Ga2Zn2 134 1.3 2.35 2.35", "135 Ga2Zn 135 1.0 0.99 0.84", "136 Ga2Zn2 136 1.0 1.67 1.67", "137 In2Ga2 137 0.9 1.75 1.75", "138 Ga2 138 1.0 1.82 1.82", "139 In2Ga 139 1.5 2.08 2.08", "140 Ga2Zn 140 0.9 0.92 0.92", "141 In2Zn2 141 2.3 0.69 0.34", "142 In2GaZn 127 2.5 1.64 2.28", "143 InGaZn2 143 0.6 2.66 2.55", "144 In2Zn 144 0.9 1.05 0.98", "145 InGaZn 145 1.3 1.72 1.69", "146 InGaZn 146 0.8 1.81 1.72", "147 GaZn2 147 0.9 1.83 1.83", "148 InGa2 148 0.6 2.50 2.18", "149 Ga3 149 1.1 1.32 1.32", "150 InGaZn 150 0.9 2.72 2.72", "151 Ga2Zn2 151 1.3 0.75 0.60", "152 InGa2 152 1.1 2.14 2.02", "153 InGaZn 153 0.6 2.15 2.15", "154 Ga3 154 1.4 1.51 1.11", "155 Ga2Zn 135 1.5 1.46 1.28", "156 Ga3 156 1.0 2.42 2.42", "157 InGaZn 157 1.3 1.27 1.24", "158 Ga2Zn 158 0.7 2.03 1.74", "159 Ga2Zn2 89 2.4 0.16 1.77", "160 Ga3Zn 160 0.7 1.26 1.06", "161 InGa2 161 0.6 1.30 0.95", "162 Ga2Zn 162 1.4 0.60 0.60", "163 GaZn3 163 0.9 2.09 1.19", "164 GaZn3 164 0.9 1.00 0.71", "165 Ga2Zn 80 2.0 0.74 0.93", "166 In2GaZn 166 0.9 1.22 1.22", "167 Ga2Zn 167 0.7 2.41 2.40"], "after_a_plain_relaxation": {"mean_eV": 1.5, "standard_deviation_eV": 0.65, "mean_by_metals_eV": {"Ga2Zn2": "1.09 at 7 sites", "In2GaZn": "1.12 at 5 sites", "Ga3": "1.12 at 7 sites", "Ga2Zn": "1.37 at 16 sites", "In2Ga": "1.57 at 4 sites", "InGa2": "1.63 at 10 sites", "Ga3Zn": "1.65 at 4 sites", "InGaZn": "1.65 at 11 sites", "InGa2Zn": "1.72 at 7 sites", "InGaZn2": "1.99 at 4 sites", "GaZn2": "2.09 at 8 sites"}}}, "O_whose_plain_relaxation_failed_or_spanned_the_cell": {"Ga2Zn": 1}, "cell's_gap_eV": {"r²SCAN": 1.78, "HSE06": 2.94, "DD-PBE0": 4.08, "HISS": 3.87, "HSE06, relaxed": 3.0}, "lowest_at_charge_+2": [{"site": "O 105 (Ga2Zn2)", "its_metals_in_the_perfect_film_(and_how_many_O_each_has)": "Ga at 1.85 Å (4 O), Ga at 1.87 Å (4 O), Zn at 2.22 Å (5 O), Zn at 2.42 Å (5 O)", "film's_change": {"furthest_move": "O by 1.36 Å", "move_over_0.5_Å": "5 O, 1 Zn and 1 Ga", "bonds_broken": "2 Ga–O and 2 Zn–O", "bonds_made": "3 Ga–O and 2 Zn–O"}, "atoms_within_3.5_Å_xyz": "O -1.14 -1.21 -0.44; Ga -1.70 0.46 0.07; O -0.47 1.89 -0.21; Zn 1.98 -0.81 -1.02; Ga 1.14 1.97 0.77; O 2.34 0.67 0.27; Zn -0.21 -2.34 0.76; O -2.05 0.02 1.86; O 0.65 1.47 2.48; O 1.14 -0.47 -2.69; Ga -0.49 0.09 2.96; O 0.28 -1.56 2.58; O 1.75 -2.47 0.16; O -3.23 1.01 -0.82", "formation_energy_eV": {"r²SCAN": 2.56, "HSE06": 2.97, "DD-PBE0": 4.03, "HISS": 4.11, "HSE06, relaxed": 2.96}, "notes": ["Converging it again in HSE06 moved an atom by 0.7 Å, to the same structure as another site, so the two count once in relaxed HSE06."]}, {"site": "O 105 (Ga2Zn2)", "its_metals_in_the_perfect_film_(and_how_many_O_each_has)": "Ga at 1.85 Å (4 O), Ga at 1.87 Å (4 O), Zn at 2.22 Å (5 O), Zn at 2.42 Å (5 O)", "film's_change": {"furthest_move": "O by 1.37 Å", "move_over_0.5_Å": "5 O, 2 Zn and 1 Ga", "bonds_broken": "2 Ga–O and 3 Zn–O", "bonds_made": "3 Ga–O and 3 Zn–O"}, "atoms_within_3.5_Å_xyz": "O -1.09 -1.16 -0.45; Ga -1.66 0.50 0.07; O -0.44 1.94 -0.21; Zn 2.02 -0.75 -1.02; Zn -0.17 -2.29 0.77; Ga 1.17 2.03 0.78; O 2.37 0.73 0.28; O -1.99 0.06 1.86; O 1.19 -0.41 -2.70; O 0.40 -1.48 2.57; Ga -0.43 0.15 2.96; O 1.79 -2.41 0.15; O 0.69 1.54 2.48; O -3.19 1.01 -0.83", "formation_energy_eV": {"r²SCAN": 2.57, "HSE06": 2.99, "DD-PBE0": 4.04, "HISS": 4.08}, "notes": ["Converging it again in HSE06 moved an atom by 0.7 Å, to another structure, so that has no value."]}, {"site": "O 105 (Ga2Zn2)", "its_metals_in_the_perfect_film_(and_how_many_O_each_has)": "Ga at 1.85 Å (4 O), Ga at 1.87 Å (4 O), Zn at 2.22 Å (5 O), Zn at 2.42 Å (5 O)", "film's_change": {"furthest_move": "O by 1.33 Å", "move_over_0.5_Å": "5 O and 1 Ga", "bonds_broken": "1 In–O, 2 Ga–O and 2 Zn–O", "bonds_made": "4 Ga–O and 2 Zn–O"}, "atoms_within_3.5_Å_xyz": "O -1.17 -1.19 -0.43; Ga -1.72 0.47 0.08; O -0.49 1.91 -0.20; O 2.24 0.59 0.35; Zn 1.95 -0.81 -1.02; Ga 1.11 1.96 0.79; Zn -0.22 -2.34 0.75; O -2.06 0.03 1.87; O 0.60 1.49 2.50; O 1.15 -0.48 -2.71; Ga -0.51 0.10 2.98; O 0.26 -1.56 2.59; O 1.74 -2.48 0.15; O -3.23 1.00 -0.85", "formation_energy_eV": {"r²SCAN": 2.58, "HSE06": 2.92, "DD-PBE0": 3.95, "HISS": 3.93, "HSE06, relaxed": 2.96}}, {"site": "O 105 (Ga2Zn2)", "its_metals_in_the_perfect_film_(and_how_many_O_each_has)": "Ga at 1.85 Å (4 O), Ga at 1.87 Å (4 O), Zn at 2.22 Å (5 O), Zn at 2.42 Å (5 O)", "film's_change": {"furthest_move": "O by 1.51 Å", "move_over_0.5_Å": "4 O, 1 Ga and 1 Zn", "bonds_broken": "1 In–O, 2 Ga–O and 2 Zn–O", "bonds_made": "1 In–O, 3 Ga–O and 2 Zn–O"}, "atoms_within_3.5_Å_xyz": "O -0.97 -1.07 -0.47; Ga -1.61 0.54 0.05; O -0.40 1.99 -0.21; Zn 2.01 -0.79 -1.01; Zn -0.16 -2.29 0.76; Ga 1.20 2.02 0.76; O 2.40 0.71 0.26; O -1.96 0.18 1.86; O 1.18 -0.43 -2.69; Ga -0.42 0.16 2.96; O 0.77 1.50 2.48; O 0.31 -1.51 2.59; O 1.83 -2.45 0.17; O -3.14 1.10 -0.83", "formation_energy_eV": {"r²SCAN": 2.71, "HSE06": 3.15, "DD-PBE0": 4.22, "HISS": 4.37}, "notes": ["Converging it again in HSE06 moved an atom by 0.7 Å, to another structure, so that has no value."]}, {"site": "O 89 (Ga3)", "its_metals_in_the_perfect_film_(and_how_many_O_each_has)": "Ga at 1.85 Å (5 O), Ga at 1.92 Å (5 O), Ga at 1.97 Å (5 O)", "film's_change": {"furthest_move": "Zn by 0.60 Å", "move_over_0.5_Å": "1 Zn, 4 O and 1 Ga", "bonds_broken": "1 Ga–O", "bonds_made": "1 Ga–O and 2 Zn–O"}, "atoms_within_3.5_Å_xyz": "Ga -1.96 -0.32 -0.80; O -1.59 -1.19 0.82; O 1.55 0.18 -1.50; Ga 1.85 -1.10 -0.26; O 1.96 -0.03 1.30; Ga 1.11 1.63 1.47; O -1.20 -0.07 -2.46; O 0.88 -2.60 0.23; O -2.51 1.26 0.02; O -0.52 1.57 2.36; Ga -0.40 -2.51 1.52; O 1.37 2.65 0.00; Ga 2.53 1.76 -1.18; In 0.44 1.11 -3.13", "formation_energy_eV": {"r²SCAN": 2.71, "HSE06": 2.95, "DD-PBE0": 3.92, "HISS": 3.86, "HSE06, relaxed": 3.01}}], "lowest_at_charge_0,_from_216_starts": [{"site": "O 93 (In2GaZn)", "trapped_electrons": {"of_the_highest_filled_level": "In with 3 O has 28% (and gains 0.84 e), Ga with 4 O has 9% (and gains 0.21 e)", "closest_of_those_metals": "In–Ga at 2.71 Å, against 2.93 in the perfect film"}, "film's_change": {"furthest_move": "O by 1.45 Å", "move_over_0.5_Å": "4 O and 2 Zn", "bonds_broken": "2 In–O and 1 Zn–O", "bonds_made": "2 Ga–O and 3 Zn–O"}, "atoms_within_3.5_Å_xyz": "O -1.47 -0.86 0.15; Ga 0.10 -1.65 0.74; O 0.30 1.14 -1.57; O 0.48 -0.10 2.28; O 1.84 -1.45 0.07; In 0.94 1.80 1.17; Zn -2.34 0.85 0.37; In 2.15 0.06 -1.33; O -1.13 1.86 1.69; O 2.74 1.30 0.26; Ga -2.04 -2.03 -1.24; O -0.38 -3.02 -0.74; In -0.38 0.10 -3.31; O 1.49 -1.04 -2.98", "formation_energy_eV": {"r²SCAN": 2.55, "HSE06": 2.35, "DD-PBE0": 2.49, "HISS": 2.93, "HSE06, relaxed": 2.35}}, {"site": "O 141 (In2Zn2)", "trapped_electrons": {"of_the_highest_filled_level": "In with 4 O has 18% (and gains 0.56 e), In with 4 O has 17% (and gains 0.57 e)", "closest_of_those_metals": "In–In at 2.76 Å, against 3.08 in the perfect film"}, "film's_change": {"furthest_move": "Zn by 2.48 Å", "move_over_0.5_Å": "1 Zn, 5 O and 1 Ga", "bonds_broken": "1 In–O and 2 Zn–O", "bonds_made": "2 Ga–O and 5 Zn–O"}, "atoms_within_3.5_Å_xyz": "In 0.32 0.96 1.42; In -1.84 1.42 -0.24; Zn 2.16 0.32 -1.28; O 1.97 1.61 0.19; O -1.15 -1.05 -2.38; O -2.84 -0.61 -0.07; O 0.65 -0.51 2.91; O -0.98 1.92 -2.18; O 2.05 -1.62 -1.78; O 0.29 -3.39 0.03; Ga -0.59 0.42 -3.33; O -1.49 1.20 2.84; O 1.40 0.57 -3.11", "formation_energy_eV": {"r²SCAN": 2.6, "HSE06": 2.44, "DD-PBE0": 2.57, "HISS": 3.09, "HSE06, relaxed": 2.44}}], "level_(+2/0)_from_the_conduction_edge_eV": {"r²SCAN": 0.0, "HSE06": -0.28, "DD-PBE0": -0.72, "HISS": -0.47, "HSE06, relaxed": -0.3}, "methods_agree_on_its_sign": true, "notes": ["The defect was undone at 55 minima of charge +2, and the film gained under 0.05 eV at each."], "run_times": ["rough r²SCAN relaxations of a search, in our DFT code, 121 runs (167 atoms): 372 to 2,230 s each on 4 vCPUs (AMD EPYC, Intel Xeon).", "relaxations with a learned potential, and not DFT, 2 runs (167 atoms): 64 to 79 s each on one shared H100.", "anneals by molecular dynamics, and relaxations with a learned potential, and not DFT, 2 runs (167 atoms): 281 to 344 s each on one shared H100.", "r²SCAN single points at the search's sites, with the search for lower states, in our DFT code, 6 runs (167 atoms): 83 to 89 s each on one H100.", "r²SCAN relaxation and single point, in our DFT code, 10 runs (167 to 168 atoms): 133 to 613 s each on 8 vCPUs (AMD EPYC, Intel Xeon).", "single points in HSE06, DD-PBE0, HISS, with the search for lower states, in our DFT code, 22 runs (167 atoms): 38 to 62 s each on one H100.", "HSE06 relaxation and single point, in our DFT code, 9 runs (167 atoms): 21 to 31 s each on one H100.", "single points in HSE06, DD-PBE0, HISS, with the search for lower states, in our DFT code (168 atoms): 39 s on one H200.", "HSE06 relaxation and single point, in our DFT code (168 atoms): 19 s on one H200.", "rough r²SCAN relaxations of a search, in our DFT code (168 atoms): 55 s on 8 vCPUs (AMD EPYC).", "single points in r²SCAN, HSE06, DD-PBE0, HISS, with the search for lower states, in our DFT code (168 atoms): 130 s on one H200.", "single points in HSE06, with the search for lower states, in our DFT code (168 atoms): 36 s on one H200.", "the whole cell's rough r²SCAN force constants, by finite differences, in our DFT code, 20 runs (167 atoms): 121 to 191 s each on one H100.", "r²SCAN saddle search and single point, in our DFT code, 13 runs (167 atoms): 193 to 1,251 s each on 8 vCPUs (AMD EPYC, Intel Xeon).", "HSE06 saddle search and single point, in our DFT code, 12 runs (167 atoms): 27 to 70 s each on one H100.", "the molecule O₂ in each method, in our DFT code (2 atoms): 68 s on one H200."]}